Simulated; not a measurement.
{"formula": "La6CSe5", "space_group": "C2/m", "property": "band gap", "method": {"name": "HSE06, without phonons or spin–orbit coupling", "program": "dft", "known_error": "In our tests HSE06 closed several narrow gaps, of up to 0.3 eV, and an optical one of 0.75 eV. A zero can also be false where the real crystal has a lower symmetry."}, "notes": ["The calculation keeps the crystal's symmetry, so it could miss a gap that needs orbitals or charges to order, or atoms to pair."], "values": {"band_gap_eV": 0.0}, "structure": {"cell": {"a": 7.361, "b": 12.724, "c": 7.343, "beta": 109.49}, "sites": [["La", "4i", 0.2259, 0, 0.7669], ["La", "8j", 0.2279, 0.1519, 0.2287], ["C", "2a", 0, 0, 0], ["Se", "2d", 0, 0.5, 0.5], ["Se", "4g", 0, 0.3343, 0], ["Se", "4h", 0, 0.1747, 0.5]], "relaxed_in": "r²SCAN+rVV10", "starting_structure": "a guess, made by putting other elements into another crystal's structure, and relaxing or resizing it with learned potentials"}, "ground_state": {"method": "r²SCAN+rVV10", "program": "dft", "energy_above_hull_meV_per_atom": 0, "band_gap_eV": 0.0, "magnetic_order": "none"}, "run_times": {"this_property": ["HSE06 single point with band energies (12 atoms, 60 k-points, bands at 12 k-points): 53 s on 16 vCPUs (AMD EPYC)."]}}